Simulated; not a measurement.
{"formula": "Rh2CuZn6", "space_group": "C2/m", "property": "orbital make-up of the electronic states", "method": {"name": "r²SCAN, with Löwdin's projections of the states", "program": "our DFT code", "known_error": "In our tests on 61 crystals, our DFT code and VASP agreed within 0.05 eV on a centre and 1 point on a share nine times in ten, but another choice of orbitals often changes a share by 10 to 60% of itself, and typically moves a centre by 0.1 eV, or by 0.3 for an early metal's d and 0.7 for a metal's p."}, "notes": ["Our DFT code projects the states on free atoms' orbitals, made orthogonal by Löwdin's method, and our own script averages over energy, so counts and shares are approximate.", "A shell's centre is the mean energy of the middle 80% of its filled states, over all its element's atoms, and its marks are the means around their 10% and 90% points. Its count includes its share of the bonds, so a formally empty shell has one too.", "In our tests against measurement (in arXiv:1505.05245 and arXiv:2007.11150), r²SCAN put the d states of Zn and Cd 1.6 to 3.2 eV too high.", "Energies are from the Fermi level, and states are counted down to −12 eV, or −17 for Zn 3d. A shell may have gaps between its marks, so its centre is a mean and needn't be a level. Weight in a distant band can pull a mark far out, and the centre too.", "Densities of states are of both spins, and are converged to about 5%, except beside narrow peaks and in dips. Those at the Fermi level are averaged over about 0.1 eV, so beside a steep edge they take in its tail."], "caution": "Some of these results are doubtful; see the notes after them.", "structure": {"cell": {"a": 11.279, "b": 3.695, "c": 6.146, "beta": 109.16}, "sites": [["Rh", "4i", 0.4373, 0, 0.6661], ["Cu", "2a", 0, 0, 0], ["Zn", "4i", 0.105, 0, 0.6641], ["Zn", "4i", 0.2209, 0, 0.3274], ["Zn", "4i", 0.3437, 0, 0.0041]], "relaxed_in": "r²SCAN", "starting_structure": "a calculated one from the Alexandria database"}, "values": {"filled_shells": {"Rh 4d": {"electrons_per_atom": 8.8, "centre_eV": -2.31, "lower_mark_eV": -4.9, "upper_mark_eV": -0.8}, "Cu 3d": {"electrons_per_atom": 9.8, "centre_eV": -3.03, "lower_mark_eV": -4.2, "upper_mark_eV": -1.7}, "Zn 3d": {"electrons_per_atom": 10.0, "centre_eV": -7.6, "lower_mark_eV": -8.2, "upper_mark_eV": -7.0}}, "states_at_the_fermi_level_per_eV_per_atom": 0.32, "mean_states_per_eV_per_atom_in_ranges_from_the_fermi_level": {"−1.5 to 0 eV": 0.59, "−0.3 to 0 eV": 0.38, "0 to 0.3 eV": 0.31, "0 to 1.5 eV": 0.29}, "shares_at_the_fermi_level_percent": {"Rh 4d": 36, "Cu 3d": 4, "Zn 3d": 2, "the rest": 58}, "states_at_the_fermi_level_per_eV_per_atom_of_its_element": {"Rh 4d": 0.53, "Cu 3d": 0.12, "Zn 3d": 0.009}}, "ground_state": {"method": "r²SCAN", "program": "our DFT code", "energy_above_hull_meV_per_atom": 95, "magnetic_order": "none"}, "notes_on_the_results": {"notes": ["Within 1.5 eV of the Fermi level the density of states, per eV and atom and averaged over about 0.1 eV, is highest (1.03) at the lower end of that range. Within 1.5 eV of the Fermi level it is lowest (0.24) at +0.95 eV.", "The rest of the states lies in shells that aren't named, such as most elements' outer s, or in no orbital, as between the atoms. At the Fermi level it is so large that the named shells are a poor description. Most metals' empty p shells aren't projected on, so their neighbours' counts and shares take in part of that weight."]}, "run_times": {"this_property": ["Our DFT code, r²SCAN single point with density of states (9 atoms, 600 k-points, 4,332-point k-mesh for the density of states): 59 s on 16 vCPUs (AMD EPYC)."]}}